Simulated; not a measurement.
{"formula": "Rh4CuZn5", "space_group": "P4/mmm", "property": "relaxed structure and formation energy", "method": {"name": "r²SCAN", "program": "dft", "known_error": "On alloys and other crystals with few anions or none in our tests, it missed measured formation enthalpies by 0.05 eV per atom and volumes by 1.5% on average. Its competing phases and elements may have used any of our builds. Put on one zero, their energies agreed within 0.13 meV per atom in nine of ten, but about one magnetic run in fifty ended in another state."}, "notes": ["A learned potential took the relaxation's first steps, and DFT finished it. No distortion of lower symmetry was looked for, except any that an order of spins or orbitals brings, so the crystal may be unstable against one.", "The hull is built from a list of measured and predicted phases of these elements, in the same method. Most of those were relaxed by a learned potential and then loosely by DFT, which in a few left the potential's cell as it was.", "In our tests the cohesive energies of 22 transition metals missed by 0.4 eV per atom on average, and a compound carries its elements' errors in proportion.", "The states at the Fermi level are averaged over about 0.1 eV.", "A label such as Rh1 counts that element's sites, in the structure's order.", "The formation energy is relative to fcc Rh, fcc Cu and hcp Zn.", "Our list of phases has no other structure of this formula, so none was compared."], "structure": {"cell": {"a": 3.005, "c": 14.554}, "sites": [["Rh", "2g", 0, 0, 0.1938], ["Rh", "2g", 0, 0, 0.3987], ["Cu", "1a", 0, 0, 0], ["Zn", "1d", 0.5, 0.5, 0.5], ["Zn", "2h", 0.5, 0.5, 0.0973], ["Zn", "2h", 0.5, 0.5, 0.2976]], "relaxed_in": "r²SCAN", "before_relaxation": {"source": "a calculated one from the Alexandria database", "space_group": "P4/mmm", "cell": {"a": 3.049, "c": 14.77}, "sites": [["Rh", "2g", 0, 0, 0.1936], ["Rh", "2g", 0, 0, 0.3981], ["Cu", "1a", 0, 0, 0], ["Zn", "1d", 0.5, 0.5, 0.5], ["Zn", "2h", 0.5, 0.5, 0.0971], ["Zn", "2h", 0.5, 0.5, 0.2972]]}}, "values": {"formation_energy_eV_per_atom": -0.391, "energy_above_hull_meV_per_atom": 29, "cohesive_energy_eV_per_atom": 3.69, "band_gap_eV": 0.0, "states_at_fermi_level_per_eV_per_atom": 0.36, "unenhanced_sommerfeld_coefficient_mJ_per_K2_per_mol_of_atoms": 0.85, "density_g_per_cm3": 10.13, "volume_Å3_per_atom": 13.15, "magnetic_order": "none", "dimensions_of_bonding": 3, "is_polar": false, "nearest_neighbours_Å": {"Cu–Zn": 2.55, "Rh–Zn": 2.55}, "neighbours": {"Rh1": "8 Zn (4 at 2.55 and 4 at 2.61 Å), 1 Cu at 2.82 Å and 5 Rh (1 at 2.98 and 4 at 3.01 Å)", "Rh2": "8 Zn (4 at 2.58 and 4 at 2.59 Å) and 6 Rh (1 at 2.95, 1 at 2.98 and 4 at 3.01 Å)", "Cu": "8 Zn at 2.55 Å, 2 Rh at 2.82 Å and 4 Cu at 3.01 Å", "Zn1": "8 Rh at 2.59 Å and 6 Zn (2 at 2.95 and 4 at 3.01 Å)", "Zn2": "4 Rh at 2.55 Å, 4 Cu at 2.55 Å and 6 Zn (1 at 2.83, 1 at 2.92 and 4 at 3.01 Å)", "Zn3": "8 Rh (4 at 2.58 and 4 at 2.61 Å) and 6 Zn (1 at 2.92, 1 at 2.95 and 4 at 3.01 Å)"}, "lowest_mixture_of_other_formulas": [{"formula": "Rh5CuZn6", "space_group": "Immm", "share_of_atoms": 0.6, "formation_energy_eV_per_atom": -0.425, "structure_is_from": "Alexandria"}, {"formula": "Rh3CuZn4", "space_group": "I4/mmm", "share_of_atoms": 0.4, "formation_energy_eV_per_atom": -0.413, "structure_is_from": "Alexandria"}], "energy_above_that_mixture_meV_per_atom": 29}, "notes_on_the_results": {"notes": ["No lower state came from starting with parallel or opposed spins."]}, "run_times": {"relaxation_and_ground_state": ["The learned potential PET-MAD, first guess at the structure, which DFT may not use (10 atoms): 11 s on 4 vCPUs (AMD EPYC).", "r²SCAN single point, 10 runs: from 9 s (10 atoms, 256 k-points, light settings) to 35 s (20 atoms, 128 k-points, spin-polarised, light settings) on 4 vCPUs (AMD EPYC), summing to 3.2 min.", "r²SCAN single point (20 atoms, 128 k-points, spin-polarised, light settings): 18 s on 16 vCPUs (AMD EPYC).", "r²SCAN relaxation (10 atoms, 288 k-points, 4 steps): 22 s on 4 vCPUs (AMD EPYC).", "r²SCAN single point with band energies (10 atoms, 324 k-points, bands at 175 k-points): 8 s on 16 vCPUs (AMD EPYC).", "Together these used 22 vCPU-minutes."]}}